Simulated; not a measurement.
{"film": "Ir", "face": "Ir(100)", "precursor": "Ir(hfac)(CO)2", "co_reactants": ["N2H4"], "abbreviations": {"Hhfac": "hexafluoroacetylacetone (enol), C5H2O2F6", "hfac": "hexafluoroacetylacetonate, C5HO2F6"}, "about": "A calculated cycle of thermal atomic layer deposition (ALD), in growth on one face of the film itself, so it says nothing of nucleation on another material. Its values are calculated, and use a measurement only where they say so. The precursor and the process may never have been tried, and volatility wasn't calculated. * marks an adsorbed species, (g) a gas and (s) a solid. Formulas show which atoms are joined, and no multiple bonds.", "caveat": "In rev-vdW-DF2's tests of this slab with Cl, CO and an adatom, a finer k-mesh than the energies' moved an energy of adsorption by up to 0.009 eV (0.5%), a wider cell (where the site was the same) by 0.02 eV (0.9%), and more held layers by 0.06 eV (3.3%), where the percentages are of those energies' mean size. This face is as it was cut. A real clean Ir(100) takes on a denser, nearly hexagonal top layer, which many adsorbates undo, and which wasn't calculated.", "series": ["Thermal ALD on Ir(100) with N2H4, in which the metal's precursor changes", "Thermal ALD on Ir(100) from Ir(hfac)(CO)2, in which the co-reactant changes", "Thermal ALD from Ir(hfac)(CO)2 and N2H4, in which the film or its face changes"], "conditions": "Ir(hfac)(CO)2 at 10 Pa for 2 s, then N2H4 at 100 Pa for 10 s, each followed by 5 s in vacuum.", "method": {"slab": "The slab was cut from the crystal at rev-vdW-DF2's lattice (a = 3.859 Å), and is 7.7 Å thick, with its lowest 60% of atoms held. In rev-vdW-DF2 its surface energy is 22% above that of the lowest face that was tried, (111).", "dft": "Plane-wave PAW DFT in our DFT code. Each adsorbed fragment and each step was calculated alone on a slab about 11 to 14 Å wide. Learned potentials proposed poses and paths, and rev-vdW-DF2 gave the structures and the adsorbates' harmonic vibrations. r²SCAN+rVV10, optB88-vdW and RPBE are single points on those. optB88-vdW is close kin to rev-vdW-DF2, so their agreement shows little. RPBE has no dispersion, and can leave a molecule unbound on those structures, which acts as a false barrier to its landing, so its kinetics means little for bulky precursors.", "network": "The steps were listed by rule: the loss of each ligand, the scissions of small fragments, chosen transfers of H and of ligands, and the ways to volatile products. A step outside that list may be faster. A metal complex or silane that any of our cycles doses is taken only in the pose in which it lands, even where a step makes it on the face. Some have a form that is lower by 0.2 to about 2 eV, so such a step can be far too slow. A larger ligand breaks down only by the one or two routes that a rough search with the learned potential PET-MAD found easiest, and takes H in one order. That choice matters: for one Ru precursor, adding other cycles' carbon fragments cut the growth 7 to 600 times, and the precursor's own deposition thousands of times.", "rates": "Harmonic transition-state theory, on the adsorbates' own modes less a saddle's lowest, with those under 50 cm⁻¹ raised to that, and ideal gases with their full entropy. There's no tunnelling, and equivalent paths count once. Diffusion and a molecule's landing in its adsorbed state are assumed to have no barrier. An atom joins or leaves a solid, with no barrier, as a bare adatom. On a flat face a lone one usually lies well above the solid, so the last ligand may leave more easily at a real step or island. A metal atom can also do so with one of the face's O, as at a kink, and in a further run with one halogen. Either can give etching, which may or may not be real. Where DFT's layers of a compound film's own elements, or of Al or Zn, gather into islands, atoms also pass straight between those and the solids, which can speed etching as well as growth, though a step's values are a lone adatom's. Other atoms first have to leave theirs.", "simulation": "Our own mean-field rate equations, with 15 sites a nm² and nothing fitted to measurements, ran from the clean face for up to 100 cycles. Residues can go on building up for thousands, so even a growth that isn't marked as still changing may later fall, or stop. By-products never return, one with a metal, Si or B but no C or H leaves no faster than its vapour pressure in that functional allows (where it isn't also a reactant, and the calculated solids and 100 Pa of O2 can make it up; RPBE's is often many powers of ten above the others', and can give false etching), and the face keeps its structure. In a cycle, residues stay on top and block the face, and a solid that their chemical potentials favour is only noted. The precursor was also run by itself, on the steps that all its cycles on this face share, and once more with its metal's carbides, nitrides, oxides and phosphides free to grow and one atomic layer of the film within reach. Any carbon of its own can also become graphite, with no barrier, in a third such run, and in no other. In those three its own O, and its N except on a nitride, are crowded as its other fragments are. No other solid has a surface of its own, so the model can miss the growth of an oxide that ends a real window. The cycles ended sooner only where they repeated exactly, or were very slow to integrate. Any others are marked as still changing if their deposit varied by over 5% plus 0.005 atoms a nm² in the last 30, unless they swing. A swing's mean can depend on the time steps. Bare foreign adatoms that are under 1e-20 a site name no solid, unless the face also holds islands of them, or bare carbon chains.", "crowding": "A fragment's binding weakens as in DFT's layers of it, or of one with the same two or more atoms other than H, and steeply beyond the densest, which a small cell can make too sharp for a large ligand. Any other, and NH3, is raised by the layer's spreading pressure times its van der Waals footprint, and if it's volatile by at most its binding. Any attraction in DFT's layers is left out, unless single atoms gather into islands. A gas with a calculated vapour pressure counts as volatile above 1e-4 Pa, a sharp switch that can itself start or stop the growth. Only this cycle's own layers lend their curves, so another cycle on this face may crowd the same fragment differently. A molecule that may lie on top of the layer takes almost no room, so one that evaporates slowly can pile up past a layer. A metal complex's saddle is raised as its reactants are, and any other by the mean of its two sides. There are no hydrogen bonds between unlike species, so NH3 and H2O are hindered too much. In 5678 of our rev-vdW-DF2 calculations of a fragment or a saddle in a layer of another, made after this rule was chosen, the mean rise was 0.52 eV, and 0.80 eV by this rule, whose mean error was 0.50 eV (77% of the rises' mean size). 40% of those layers were of O, CO, Cl or F, and 75% on pure metals. A full layer can jam, since a step's products need their whole size in it, which can give a false lack of growth. Growth can be very sensitive to those sizes: making one residue 7% smaller cut one cycle's a hundredfold, and giving fragments that differ only in H their own sizes, in place of one, moved some onsets by over 200 K, in several functionals alike. The model also assumes that H crowds only H, that bare metal atoms crowd only each other, that a co-reactant's own O, N, halogen, Si, B, Al or Zn species crowd only each other (but for O beside a halide or oxide precursor), and that all the rest crowd each other. In DFT's layers those groups do crowd each other. The assumption stands in for a real layer's defects and for reactions on top of it, so the groups' amounts can add up to more than a real face holds. One further run has a single group. Where a layer was calculated in two cells, and its lone fragment binds more strongly in the wider one than in the narrower, that gain is left out, as is any smaller repulsion."}, "checks_against_measurements": ["This model missed our pass mark against published processes (70% of each outcome right, and temperatures within 50 K, better than guessing their median and 75% in order). So did an earlier version, whose cases guided its changes. It ran at its own doses, on flat faces, and is fitted to no case, but wasn't built blind to any. Growth counted, self-limited or not, at any temperature that the paper tried, unless one foreign solid stayed favoured. The figures are rev-vdW-DF2's. Its new cases are too few for a pass. Of 6 processes that grew the metal, it grew it in 3, but all of those are just old cases with one more dose. In 6 that grew an oxide or a nitride, it grew no metal, but nothing else either. For 7 precursors, its temperatures of decomposition were a mean 219 K from the published ones (42% of the absolute temperature; +162 K with its sign), or 120 K (23%; +40 K) if their carbon can become graphite, against 85 K for guessing their median. Many of the published ones are only upper bounds, and one is disputed. On the old cases, which are no test of the changes, it grew the metal in 19 of the 24 that did (RPBE in 4, and rev-vdW-DF2 in 2 if every adsorbate crowds every other), and wrongly in 3 of the 11 that didn't. It was off by 78 K (16%; +58 K) in 18 lowest reported temperatures of growth, against 47 K for guessing, and by 267 K (50%; +255 K) in 8 of decomposition, or 126 K (24%; +37 K) with graphite, against 86 K. Temperatures outside 50 to 650 °C count as those ends, and without graphite 9 of the 15 precursors didn't decompose below 650 °C. Most of the processes that grew the metal burn the ligands of Ru, Rh or Ir, and none confirms the model's growth from a chloride, or of a silicide or an aluminide.", "The model also missed our pass mark on published processes for Co, Cu, Ni, Pt, W and four nitrides, with no silicide or aluminide among them. They were listed beforehand, but the model was then changed after runs on closely related cycles, and a few weren't calculated. In rev-vdW-DF2 it grew the metal in 13 of 15 that did (7 if every adsorbate crowds every other, and 4 in RPBE), though two of those were only a Cu precursor's own decomposition. The count stayed at 13 until more of nitrogen's steps were added, which made it 14, but that came after these results had been seen, so the gain is no test. It grew the metal in just 2 of 12 more that had been set aside as poorer tests. It grew a conducting nitride in 2 of 10 that did, and only from 450 °C. Of 28 that gave an oxide, another nitride or nothing, it wrongly grew the conductor in 11 (4 with that crowding), and nothing in 14. With O₂ or O₃ as the only co-reactant, all 12 processes of Co, Cu, Ni and W really gave oxides, but it gave the metal in 7. It was off by a mean 122 K (23% of the absolute temperature; +89 K with its sign) in 11 lowest reported temperatures of growth, most of all on the nitrides, against 79 K for guessing their median. In 11 temperatures of decomposition, many only bounds and none on Cu or Ni, it was off by 264 K (51%; +264 K), or 135 K (26%; +84 K) with graphite, against 66 K. Those figures count as 650 °C the 2 that didn't grow below that, and the 7 that didn't decompose (1 with graphite).", "Against the tabulated enthalpies of 26 whole reactions of 12 precursors (halides, carbonyls and RuO₄), for each molecule of precursor, the mean absolute error was 1.57 eV (47% of the mean size) in rev-vdW-DF2, 1.59 (47%) in r²SCAN+rVV10, 1.94 (57%) in optB88-vdW and 1.76 (52%) in RPBE. Every one was too far uphill in every method, so the methods' spread doesn't show this error. VASP repeated three of them in all but RPBE, and was a further 0.05 to 0.36 eV uphill (2% to 13% of the error). In rev-vdW-DF2, 93 differences between them of over 0.3 eV (5.1 on average) were 15% off, and 95% had the right sign. So rev-vdW-DF2 missed our pass mark (0.5 eV and 15%). For 3 that burn two precursors' ligands, the mean absolute error was 5.53 eV (8.9% of the mean size) in rev-vdW-DF2, 4.46 (7.1%) in r²SCAN+rVV10, 5.67 (9.1%) in optB88-vdW and 4.88 (7.8%) in RPBE. So rev-vdW-DF2 missed our pass mark (the same).", "Against 15 barriers of small molecules on Ru, Rh, Ir and NiAl, derived from measurements (three are those of functionals that match molecular beams, one of them RPBE), the mean absolute error was 0.41 eV (46% of the mean size) in rev-vdW-DF2, 0.50 (55%) in r²SCAN+rVV10, 0.35 (39%) in optB88-vdW and 0.16 (18%) in RPBE. On average rev-vdW-DF2 put the 7 from the gas 0.56 eV (77%) too low, the 5 splittings on the surface 0.29 eV (31%) too low and the 3 recombinations 0.28 eV (22%) too high. In rev-vdW-DF2, 29 differences between them of over 0.2 eV (0.87 on average) were 58% off, and 86% had the right sign. So rev-vdW-DF2 missed our pass mark (0.2 eV and 25%, with differences under 50% off and 85% right in sign). RPBE met it. Trends between faces are barely tested. No measured case had a halogen, a precursor or a large ligand, or was on Mo or a silicide.", "Against 9 binding energies of H, O and small molecules on Ru, Rh and Ir, derived from measurements, the mean absolute error was 0.33 eV (29% of the mean size) in rev-vdW-DF2, 0.49 (43%) in r²SCAN+rVV10, 0.33 (29%) in optB88-vdW and 0.29 (25%) in RPBE. In rev-vdW-DF2, all of them were too strong. RPBE's error is mostly that of NH₃ and two alkanes, which it binds too weakly or not at all. In rev-vdW-DF2, 7 differences between them of over 0.2 eV (0.61 on average) were 25% off, and 100% had the right sign. So rev-vdW-DF2 missed our pass mark (0.2 eV and 25%, with differences under 50% off and 85% right in sign). Trends between faces are barely tested. No measured case had a halogen, a precursor or a large ligand, or was on Mo or a compound."], "this_network": {"fragments": 70, "steps": {"with a saddle": 103, "with no saddle on their lowest proposed path": 3, "with an estimated top": 2, "dropped, since a fragment of theirs falls apart by itself": 2, "left out for want of a value": 1}, "layers": 18, "left_out": ["C2H5* → CH3* + CH2*"]}, "how_steps_are_given": "Each functional's list is the reaction energy and the barrier (electronic, in eV), and log10 of the rate constant per second at 200, 300 and 400 °C. All are for the bare face, and count from reactants that lie apart, so crowding changes them. A rate is the constant times each reactant's coverage, and a landing's is for one site at its dose's pressure. The bonds and the prefactor are rev-vdW-DF2's, and the prefactor goes with the electronic barrier at 300 °C. The lists of fastest steps rank only scissions, chosen transfers and desorption, and not additions or most other reverse steps, which may be faster.", "cycle": {"simulation": "rev-vdW-DF2's at 375 °C", "outcome": "self-limited growth", "its last cycle's balance for each Ir atom, to two figures, without traces but with side reactions, which an endless supply of gas can make huge": "Ir(hfac)(CO)2(g) + 1.4e+07 N2H4(g) → Ir(s) + 0.063 C2H4(g) + 1.8 CO2(g) + 4 HCN(g) + 0.36 CO(g) + 1.2e+07 H2(g) + 8.6e+06 N2(g) + 0.72 CH4(g) + 1.1e+07 NH3(g) + 0.14 H2O(g) + 6 HF(g)", "route": "One closed route along that cycle's net flows, for one unit of Ir. Others run beside it, so its net reaction needn't be the balance.", "net": {"reaction": "Ir(hfac)(CO)2(g) + 5/2 N2H4(g) → Ir(s) + 2 CO2(g) + 5 HCN(g) + 6 HF(g)", "electronic energy, and free energy at 200, 300 and 400 °C with each gas at 1 bar, in eV": {"rev-vdW-DF2": [1.11, -6.57, -8.0, -9.43], "r²SCAN+rVV10": [1.93, -5.75, -7.18, -8.61], "optB88-vdW": [0.91, -6.77, -8.2, -9.63], "RPBE": [-0.57, -8.25, -9.68, -11.11]}, "agreement": "The functionals agree on the sign at 300 °C, where they differ by up to 2.50 eV, or 30% of its mean size.", "by_other_methods": {"about": "Enthalpy at 298 K, partly from measurement. The gases and the solid's free atoms are in each method, in Gaussians, with rev-vdW-DF2's vibrations. The atoms condense by their elements' measured enthalpies of sublimation (CRC Handbook, 2000), and a compound forms from its elements in rev-vdW-DF2. It has no spin–orbit coupling, whose lowering of a heavy atom would put deposition further downhill. No rate or simulation uses it. Against the tabulated enthalpies of 12 reductions of gaseous halides and oxides by H₂, the mean absolute error was 0.46 eV (20% of the mean size) in ωB97M-V, 0.55 (23%) in ωB97M(2) and 0.35 (15%) in CCSD(T). So ωB97M-V missed our pass mark (0.5 eV and 15%). On the 26 reactions by which the slabs' methods were checked, the mean absolute error was 0.72 eV (21% of the mean size) in ωB97M-V, 0.85 (25%) in ωB97M(2) and 0.32 (9.4%) in CCSD(T). On the 3 that burn ligands, the mean absolute error was 1.68 eV (2.7% of the mean size) in ωB97M-V, 1.68 (2.7%) in ωB97M(2) and 0.32 (2.1%) in CCSD(T) (on the 1 that gave a value). No scored case had Rh or Ir.", "enthalpy_at_25_°C_eV": {"CCSD(T)": -1.21, "ωB97M-V": -0.37, "ωB97M(2)": -0.38}}}, "doses": [{"dose": "Ir(hfac)(CO)2", "sum": "Ir(hfac)(CO)2(g) → Ir(s) + 2 CO2(g) + HF(g) + 5 CF*", "steps": [{"step": "Ir(hfac)(CO)2(g) → Ir(hfac)(CO)2*", "rev-vdW-DF2": [-3.51, 0.0, 3.6, 3.5, 3.5], "r²SCAN+rVV10": [-4.24, 0.0, 3.6, 3.5, 3.5], "optB88-vdW": [-3.48, 0.0, 3.6, 3.5, 3.5], "RPBE": [-0.96, 0.0, 3.6, 3.5, 3.5]}, {"step": "Ir(hfac)(CO)2* → Ir(hfac)(CO)* + CO*, with no saddle by assumption", "note": "Many starts of Ir(hfac)(CO)2* fell apart as they relaxed on the learned potential PET-MAD, so the simulation lets it split and rejoin with no saddle, beside any path that has one. DFT didn't test that.", "reaction_energy_eV": {"r²SCAN+rVV10": -0.99, "optB88-vdW": -0.78, "RPBE": -0.8}}, {"step": "Ir(hfac)(CO)* → Ir(hfac)* + CO*", "rev-vdW-DF2": [0.02, 0.42, 8.1, 8.9, 9.5], "r²SCAN+rVV10": [-0.07, 0.46, 7.7, 8.6, 9.2], "optB88-vdW": [0.02, 0.38, 8.6, 9.3, 9.8], "RPBE": [0.12, 8.1, 8.9, 9.4], "bonds_at_the_saddle": "Ir–C 2.54 Å", "log10_prefactor": 12.6}, {"step": "Ir(hfac)* → Ir(CF3C(O)CC(CF3)O)* + H*", "rev-vdW-DF2": [-0.32, 0.82, 6.3, 7.6, 8.6], "r²SCAN+rVV10": [-0.35, 0.86, 5.9, 7.3, 8.3], "optB88-vdW": [-0.29, 0.88, 5.6, 7.0, 8.1], "RPBE": [0.74, 7.1, 8.3, 9.1], "bonds_at_the_saddle": "C–H 1.48 Å", "log10_prefactor": 14.8}, {"step": "Ir(CF3C(O)CC(CF3)O)* → Ir* + CF3C(O)CC(CF3)O*", "rev-vdW-DF2": [0.0, 3.1, 5.0, 6.3], "r²SCAN+rVV10": [-0.06, 1.08, 2.0, 4.0, 5.4], "optB88-vdW": [0.03, 0.89, 4.0, 5.7, 6.9], "RPBE": [0.08, 0.82, 4.8, 6.3, 7.4], "bonds_at_the_saddle": "Ir–O 2.90 Å", "log10_prefactor": 13.5}, {"step": "CF3C(O)CC(CF3)O* → CC(CF3)O* + CF3CO*", "rev-vdW-DF2": [-0.22, 0.98, 3.0, 4.7, 6.0], "r²SCAN+rVV10": [-0.14, 1.1, 1.7, 3.7, 5.1], "optB88-vdW": [-0.19, 0.95, 3.3, 5.0, 6.2], "RPBE": [-0.41, 0.9, 3.8, 5.4, 6.5], "bonds_at_the_saddle": "C–C 2.11 Å", "log10_prefactor": 13.3}, {"step": "CC(CF3)O* → CF3CO* + C*", "rev-vdW-DF2": [-0.89, 0.87, 4.0, 5.6, 6.7], "r²SCAN+rVV10": [-1.04, 0.9, 3.7, 5.4, 6.5], "optB88-vdW": [-0.82, 0.88, 3.9, 5.5, 6.7], "RPBE": [-0.73, 4.5, 6.0, 7.0], "bonds_at_the_saddle": "C–C 2.01 Å", "log10_prefactor": 13.2}, {"step": "CF3CO* → CCF3* + O*", "times": "2", "rev-vdW-DF2": [-0.25, 0.63, 6.6, 7.8, 8.6], "r²SCAN+rVV10": [-0.3, 0.69, 6.1, 7.3, 8.2], "optB88-vdW": [-0.22, 0.6, 7.0, 8.1, 8.8], "RPBE": [-0.25, 0.62, 6.8, 7.9, 8.7], "bonds_at_the_saddle": "O–C 2.03 Å", "log10_prefactor": 13.3}, {"step": "CCF3* → CCF2* + F*", "times": "2", "rev-vdW-DF2": [0.27, 1.05, 2.1, 4.1, 5.4], "r²SCAN+rVV10": [0.21, 1.12, 1.4, 3.4, 4.9], "optB88-vdW": [0.26, 1.02, 2.5, 4.3, 5.6], "RPBE": [1.16, 1.0, 3.1, 4.6], "bonds_at_the_saddle": "C–F 2.10 Å", "log10_prefactor": 13.3}, {"step": "CCF2* → CCF* + F*", "times": "2", "rev-vdW-DF2": [-0.26, 0.69, 5.6, 6.8, 7.7], "r²SCAN+rVV10": [-0.36, 0.71, 5.3, 6.6, 7.5], "optB88-vdW": [-0.33, 0.61, 6.5, 7.5, 8.3], "RPBE": [0.79, 4.5, 6.0, 7.0], "bonds_at_the_saddle": "C–F 1.83 Å", "log10_prefactor": 12.9}, {"step": "CCF* → CF* + C*", "times": "2", "rev-vdW-DF2": [-0.8, 0.99, 2.9, 4.7, 6.0], "r²SCAN+rVV10": [-0.94, 0.96, 3.2, 4.9, 6.2], "optB88-vdW": [-0.71, 1.05, 2.3, 4.2, 5.5], "RPBE": [-0.77, 0.99, 2.9, 4.7, 6.0], "bonds_at_the_saddle": "C–C 1.92 Å", "log10_prefactor": 13.4}, {"step": "CO* + O* → CO2*", "times": "2", "rev-vdW-DF2": [0.86, 0.95, 2.3, 4.0, 5.2], "r²SCAN+rVV10": [0.84, 1.04, 1.4, 3.3, 4.6], "optB88-vdW": [0.95, 1.0, 1.4, 3.2, 4.5], "RPBE": [1.14, 1.14, -0.6, 1.6, 3.1], "bonds_at_the_saddle": "C–O 1.71 Å", "log10_prefactor": 12.4}, {"step": "CO2* → CO2(g)", "times": "2", "rev-vdW-DF2": [0.3, 0.3, 13.0, 13.1, 13.1], "r²SCAN+rVV10": [0.59, 0.59, 10.5, 11.6, 12.3], "optB88-vdW": [0.24, 0.24, 13.0, 13.1, 13.1], "RPBE": [-0.64, 0.0, 13.0, 13.1, 13.1], "log10_prefactor": 15.7}, {"step": "C* + F* → CF*", "times": "3", "rev-vdW-DF2": [0.0, 1.31, -0.9, 1.5, 3.2], "r²SCAN+rVV10": [1.54, -3.4, -0.5, 1.5], "optB88-vdW": [0.03, 1.32, -1.0, 1.5, 3.2], "RPBE": [-0.1, 1.24, -0.1, 2.2, 3.8], "bonds_at_the_saddle": "C–F 1.84 Å", "log10_prefactor": 13.0}, {"step": "F* + H* → HF*", "rev-vdW-DF2": [0.46, 0.9, 4.2, 5.8, 7.0], "r²SCAN+rVV10": [0.71, 1.11, 1.9, 3.9, 5.4], "optB88-vdW": [0.47, 0.92, 4.0, 5.6, 6.8], "RPBE": [0.82, 5.1, 6.5, 7.6], "bonds_at_the_saddle": "F–H 1.29 Å", "log10_prefactor": 13.7}, {"step": "HF* → HF(g)", "rev-vdW-DF2": [0.18, 0.18, 11.1, 11.3, 11.4], "r²SCAN+rVV10": [0.25, 0.25, 10.4, 10.7, 10.9], "optB88-vdW": [0.2, 0.2, 10.9, 11.1, 11.3], "RPBE": [0.04, 0.04, 12.6, 12.5, 12.5], "log10_prefactor": 12.9}, {"step": "Ir* → Ir(s)", "reaction_energy_eV": {"rev-vdW-DF2": -0.85, "r²SCAN+rVV10": -0.91, "optB88-vdW": -0.74, "RPBE": -0.7}}]}, {"dose": "N2H4", "sum": "5/2 N2H4(g) + 5 CF* → 5 HCN(g) + 5 HF(g)", "steps": [{"step": "N2H4(g) → N2H4*", "times": "5/2", "rev-vdW-DF2": [-1.96, 0.0, 5.2, 5.1, 5.1], "r²SCAN+rVV10": [-2.23, 0.0, 5.2, 5.1, 5.1], "optB88-vdW": [-1.9, 0.0, 5.2, 5.1, 5.1], "RPBE": [-1.03, 0.0, 5.2, 5.1, 5.1]}, {"step": "N2H4* → NH2NH* + H*", "times": "5/2", "rev-vdW-DF2": [-0.38, 0.66, 8.0, 8.9, 9.5], "r²SCAN+rVV10": [-0.48, 0.71, 7.4, 8.4, 9.2], "optB88-vdW": [-0.36, 0.69, 7.7, 8.7, 9.3], "RPBE": [-0.25, 0.7, 7.6, 8.6, 9.3], "bonds_at_the_saddle": "N–H 1.49 Å", "log10_prefactor": 14.7}, {"step": "NH2NH* → NHNH* + H*", "times": "5/2", "rev-vdW-DF2": [-0.85, 0.7, 7.4, 8.4, 9.1], "r²SCAN+rVV10": [-0.95, 0.71, 7.3, 8.4, 9.1], "optB88-vdW": [-0.79, 0.76, 6.8, 7.9, 8.7], "RPBE": [-0.74, 0.8, 6.3, 7.5, 8.4], "bonds_at_the_saddle": "N–H 1.39 Å", "log10_prefactor": 14.6}, {"step": "NHNH* → 2 NH*", "times": "5/2", "rev-vdW-DF2": [-0.54, 0.55, 8.4, 9.3, 9.9], "r²SCAN+rVV10": [-0.63, 0.62, 7.6, 8.6, 9.4], "optB88-vdW": [-0.51, 0.51, 8.8, 9.6, 10.2], "RPBE": [-0.46, 0.55, 8.4, 9.3, 9.9], "bonds_at_the_saddle": "N–N 2.04 Å", "log10_prefactor": 14.1}, {"step": "CF* → C* + F*", "times": "5", "rev-vdW-DF2": [0.0, 1.31, -0.5, 1.9, 3.5], "r²SCAN+rVV10": [1.4, -1.5, 1.1, 2.9], "optB88-vdW": [-0.03, 1.28, -0.3, 2.1, 3.7], "RPBE": [0.1, 1.34, -0.9, 1.6, 3.3], "bonds_at_the_saddle": "C–F 1.84 Å", "log10_prefactor": 13.4}, {"step": "NH* → H* + N*", "times": "5", "rev-vdW-DF2": [0.27, 1.15, 2.8, 4.6, 5.9], "r²SCAN+rVV10": [0.26, 1.22, 2.0, 4.0, 5.4], "optB88-vdW": [0.3, 1.16, 2.7, 4.5, 5.8], "RPBE": [0.26, 1.09, 3.4, 5.1, 6.3], "bonds_at_the_saddle": "N–H 1.43 Å", "log10_prefactor": 14.7}, {"step": "C* + N* → CN*", "times": "5", "rev-vdW-DF2": [0.03, 1.57, -4.4, -1.4, 0.6], "r²SCAN+rVV10": [0.06, 1.68, -5.6, -2.4, -0.2], "optB88-vdW": [-0.06, 1.44, -2.9, -0.2, 1.7], "RPBE": [0.01, 1.53, -3.9, -1.0, 1.0], "bonds_at_the_saddle": "C–N 2.01 Å", "log10_prefactor": 12.4}, {"step": "CN* + H* → HCN*", "times": "5", "rev-vdW-DF2": [0.0, 0.71, 5.2, 6.6, 7.5], "r²SCAN+rVV10": [0.14, 0.79, 4.3, 5.8, 6.9], "optB88-vdW": [-0.03, 0.71, 5.2, 6.5, 7.5], "RPBE": [-0.03, 0.72, 5.2, 6.5, 7.5], "bonds_at_the_saddle": "C–H 1.44 Å", "log10_prefactor": 12.8}, {"step": "HCN* → HCN(g)", "times": "5", "rev-vdW-DF2": [2.28, 2.28, -6.6, -2.4, 0.5], "r²SCAN+rVV10": [2.52, 2.52, -9.1, -4.5, -1.3], "optB88-vdW": [2.14, 2.14, -5.0, -1.2, 1.6], "RPBE": [1.49, 1.49, 1.9, 4.6, 6.4], "log10_prefactor": 17.6}, {"step": "F* + H* → HF*", "times": "5", "values": "as above"}, {"step": "HF* → HF(g)", "times": "5", "values": "as above"}]}]}, "competing_reactions": {"fastest_steps_of_each_reactant_and_ligand": {"Ir(hfac)(CO)2*": [{"step": "Ir(hfac)(CO)2* → Ir(hfac)(CO)* + CO*, with no saddle by assumption", "values": "as above"}, {"step": "Ir(hfac)(CO)2* → Ir(hfac)(CO)* + CO*", "rev-vdW-DF2": [11.3, 11.5, 11.7], "r²SCAN+rVV10": [-0.99, 0.11, 11.6, 11.8, 12.0], "optB88-vdW": [-0.78, 0.13, 11.4, 11.7, 11.8], "RPBE": [-0.8, 0.12, 11.5, 11.7, 11.9], "bonds_at_the_saddle": "Ir–C 2.52 Å", "log10_prefactor": 12.8}, {"step": "Ir(hfac)(CO)2* → Ir(CF3C(O)CC(CF3)O)(CO)2* + H*", "rev-vdW-DF2": [0.6, 7.8, 8.7, 9.3], "r²SCAN+rVV10": [-0.55, 0.55, 8.3, 9.1, 9.7], "optB88-vdW": [-0.33, 0.74, 6.4, 7.5, 8.3], "RPBE": [-0.29, 5.4, 6.7, 7.6], "bonds_at_the_saddle": "C–H 1.50 Å", "log10_prefactor": 14.0}, {"step": "Ir(hfac)(CO)2* → Ir(hfac)(CO)2(g)", "rev-vdW-DF2": [3.51, 3.51, -18.6, -12.1, -7.6], "r²SCAN+rVV10": [4.24, 4.24, -26.4, -18.6, -13.1], "optB88-vdW": [3.48, 3.48, -18.3, -11.9, -7.4], "RPBE": [0.96, 0.96, 8.5, 10.3, 11.5], "log10_prefactor": 18.8}], "N2H4*": [{"step": "N2H4* → 2 NH2*", "rev-vdW-DF2": [-2.11, 0.26, 11.2, 11.6, 11.8], "r²SCAN+rVV10": [-2.27, 0.35, 10.2, 10.8, 11.2], "optB88-vdW": [-2.13, 0.22, 11.6, 11.9, 12.2], "RPBE": [-2.05, 0.23, 11.5, 11.9, 12.1], "bonds_at_the_saddle": "N–N 1.86 Å", "log10_prefactor": 13.9}, {"step": "hfac* + N2H4* → Hhfac* + NH2NH*", "rev-vdW-DF2": [-0.25, 0.35, 9.9, 10.3, 10.6], "r²SCAN+rVV10": [-0.28, 0.36, 9.8, 10.3, 10.6], "optB88-vdW": [-0.23, 0.35, 9.9, 10.3, 10.6], "RPBE": [-0.07, 0.59, 7.4, 8.3, 8.9], "bonds_at_the_saddle": "N–H 1.37 Å, O–H 1.17 Å", "log10_prefactor": 13.4}, {"step": "N2H4* → NH2NH* + H*", "values": "as above"}, {"step": "N2H4* → N2H4(g)", "rev-vdW-DF2": [1.96, 1.96, -2.6, 0.9, 3.3], "r²SCAN+rVV10": [2.23, 2.23, -5.4, -1.4, 1.3], "optB88-vdW": [1.9, 1.9, -2.0, 1.4, 3.7], "RPBE": [1.03, 1.03, 7.3, 9.0, 10.2], "log10_prefactor": 18.1}], "CO*": [{"step": "CO* → CO(g)", "rev-vdW-DF2": [2.24, 2.24, -7.5, -3.5, -0.7], "r²SCAN+rVV10": [2.48, 2.48, -10.0, -5.6, -2.5], "optB88-vdW": [2.2, 2.2, -7.1, -3.2, -0.4], "RPBE": [1.87, 1.87, -3.6, -0.3, 2.0], "log10_prefactor": 16.2}, {"step": "CO* → C* + O*", "rev-vdW-DF2": [0.7, 2.12, -10.3, -6.5, -3.8], "r²SCAN+rVV10": [0.64, 2.19, -11.0, -7.1, -4.3], "optB88-vdW": [0.81, 2.15, -10.7, -6.8, -4.0], "RPBE": [1.04, 2.48, -14.2, -9.7, -6.5], "bonds_at_the_saddle": "C–O 2.00 Å", "log10_prefactor": 12.1}], "hfac*": [{"step": "hfac* + N2H4* → Hhfac* + NH2NH*", "values": "as above"}, {"step": "hfac* → CHC(CF3)O* + CF3CO*", "rev-vdW-DF2": [-0.63, 0.58, 7.2, 8.2, 9.0], "r²SCAN+rVV10": [-0.76, 0.59, 7.1, 8.1, 8.9], "optB88-vdW": [-0.58, 0.59, 7.1, 8.2, 8.9], "RPBE": [-0.61, 0.5, 8.1, 9.0, 9.6], "bonds_at_the_saddle": "C–C 2.03 Å", "log10_prefactor": 13.3}, {"step": "hfac* → CF3C(O)CC(CF3)O* + H*", "rev-vdW-DF2": [-0.17, 0.81, 5.9, 7.2, 8.1], "r²SCAN+rVV10": [-0.36, 0.73, 6.8, 7.9, 8.7], "optB88-vdW": [-0.08, 0.91, 4.9, 6.4, 7.4], "RPBE": [-0.03, 0.89, 5.2, 6.6, 7.6], "bonds_at_the_saddle": "C–H 1.36 Å", "log10_prefactor": 14.4}]}, "the_precursor_alone": {"about": "One dose and purge of the precursor on the clean face at 400 °C, in rev-vdW-DF2's simulation.", "gases_given_off_less_taken_up_per_nm2": {"CO2(g)": 4.1, "Ir(hfac)(CO)2(g)": -2.1, "HF(g)": 2.1, "CO(g)": 0.13}, "left_on_each_nm2": {"CF*": 10}, "one_of_its_routes": "Ir(hfac)(CO)2(g) → Ir(s) + 2 CO2(g) + HF(g) + 5 CF*", "steps": [{"step": "Ir(hfac)(CO)2(g) → Ir(hfac)(CO)2*", "values": "as above"}, {"step": "Ir(hfac)(CO)2* → Ir(hfac)(CO)* + CO*, with no saddle by assumption", "values": "as above"}, {"step": "Ir(hfac)(CO)* → Ir(hfac)* + CO*", "values": "as above"}, {"step": "Ir(hfac)* → Ir(CF3C(O)CC(CF3)O)* + H*", "values": "as above"}, {"step": "Ir(CF3C(O)CC(CF3)O)* → Ir* + CF3C(O)CC(CF3)O*", "values": "as above"}, {"step": "CF3C(O)CC(CF3)O* → CC(CF3)O* + CF3CO*", "values": "as above"}, {"step": "CC(CF3)O* → CF3CO* + C*", "values": "as above"}, {"step": "CF3CO* → CCF3* + O*", "times": "2", "values": "as above"}, {"step": "CCF3* → CCF2* + F*", "times": "2", "values": "as above"}, {"step": "CCF2* → CCF* + F*", "times": "2", "values": "as above"}, {"step": "CCF* → CF* + C*", "times": "2", "values": "as above"}, {"step": "CO* + O* → CO2*", "times": "2", "values": "as above"}, {"step": "CO2* → CO2(g)", "times": "2", "values": "as above"}, {"step": "C* + F* → CF*", "times": "3", "values": "as above"}, {"step": "F* + H* → HF*", "values": "as above"}, {"step": "HF* → HF(g)", "values": "as above"}, {"step": "Ir* → Ir(s)", "values": "as above"}]}, "by_thermodynamics": {"about": "Each reactant's most favourable overall reaction by itself or with the film, whatever its rate, among the calculated solids and this network's gases, by rev-vdW-DF2's free energy at 300 °C.", "Ir(hfac)(CO)2": {"reaction": "Ir(hfac)(CO)2(g) → 5/6 IrF6(s) + 1/6 Ir(s) + 5 C(s) + 2 CO2(g) + HF(g)", "electronic energy, and free energy at 200, 300 and 400 °C with each gas at 1 bar, in eV": {"rev-vdW-DF2": [-0.59, -1.8, -2.03, -2.26], "r²SCAN+rVV10": [-0.62, -1.82, -2.05, -2.28], "optB88-vdW": [-0.9, -2.1, -2.33, -2.56], "RPBE": [0.02, -1.19, -1.42, -1.65]}, "agreement": "The functionals agree on the sign at 300 °C, where they differ by up to 0.91 eV, or 46% of its mean size."}, "N2H4": {"reaction": "N2H4(g) → 2 H2(g) + N2(g)", "electronic energy, and free energy at 200, 300 and 400 °C with each gas at 1 bar, in eV": {"rev-vdW-DF2": [-0.21, -1.88, -2.13, -2.38], "r²SCAN+rVV10": [-0.06, -1.73, -1.98, -2.23], "optB88-vdW": [-0.34, -2.0, -2.25, -2.51], "RPBE": [-0.4, -2.07, -2.32, -2.57]}, "agreement": "The functionals agree on the sign at 300 °C, where they differ by up to 0.34 eV, or 16% of its mean size."}}, "decomposition_in_the_gas": {"method": "Single points in Gaussian bases in our DFT code, on PBE0-D3(BJ) structures, for the single steps that a search with the learned potential OrbMol-v2 found likeliest. Saddles have transition-state theory's rates, and bonds that break without one a ceiling, from rejoining at every collision. The rates are for 10 Pa of the vapour in 100 Pa of N2, and are forward ones alone, so less is lost where the products rejoin. Surfaces, chains and routes of several steps aren't counted, and can be far faster. Against 5 measured rates of silanes' and aluminium alkyls' eliminations at high pressure, the rates were off by a mean factor of 18.1 in ωB97M-V, 19.8 in PBE0-D3(BJ) and 86.0 in r²SCAN-D4. As free-energy barriers, in ωB97M-V, 8 differences between them of over 0.2 eV (0.68 on average) were 29% off, and 100% had the right sign. So ωB97M-V missed our pass mark (tenfold, with differences under 50% off and 85% right in sign). No transition metal's rate was checked, nor the slowing at low pressure. These rates aren't in the simulation.", "Ir(hfac)(CO)2": {"fastest_at_400_°C": "Ir(hfac)(CO)2 → Ir(hfac)(CO) + CO", "log10 of a ceiling on the calculated channels' forward rate per second at 200, 300 and 400 °C": {"ωB97M-V": [-11.9, -6.6, -2.9], "PBE0-D3(BJ)": [-14.6, -9.0, -4.9], "r²SCAN-D4": [-12.3, -7.7, -4.5], "ωB97M(2)": [-13.8, -8.2, -4.3], "CCSD(T)": [-13.0, -7.5, -3.6]}}, "N2H4": {"fastest_at_400_°C": "N2H4 → 2 NH2", "doubts": ["The total lacks N2H4 → NHNH + H2, which has no rate but may be faster."], "log10 of a ceiling on the calculated channels' forward rate per second at 200, 300 and 400 °C": {"ωB97M-V": [-16.7, -11.6, -8.0], "PBE0-D3(BJ)": [-16.1, -11.1, -7.6], "r²SCAN-D4": [-13.5, -9.0, -5.9], "ωB97M(2)": [-16.8, -11.7, -8.1], "CCSD(T)": [-15.6, -10.7, -7.3]}}}}, "simulated_growth": {"about": "Simulated every 25 °C. Growth is the metal's atoms a nm² in the last cycle, and counts from 0.15. It's unlimited, as in chemical vapour deposition, if it's over 30 or if a dose of the precursor by itself still deposits over a quarter as much after 200 to 1,900 s of it, on the shared steps, which lack any traps or routes that this cycle's add. That deposit may then still be changing, by tenfold or more. What one reactant deposits otherwise is named at about that share, and etching is a net loss of the metal. Such rates assume an endless supply of gas. Self-limited growth needn't be saturated, since the cycle may clear the residues that stop a reactant by itself. A window is where growth is self-limited, the metal's share of the deposit is within 9 at.% of the film's, the precursor doesn't go on depositing with its residues, and no foreign solid is named. One is named only if it's favoured at the end of every dose (in unlimited growth, of the precursor's), among the elements and the incomplete set of compounds, nearly all binary, that were calculated. The face also has to hold over one atom a nm² of each of its foreign elements, even if only in whole ligands, so a solid may be favoured within a window too. Of several, the one that gains most for each of its atoms is named, though another may be more stable. Where the cycles swing, and no solid passes that test in all of them, one that passes it in over half of them is named. All four functionals put every checked deposition from a halide, a carbonyl or RuO4 too far uphill, by about half of its enthalpy's mean size, so a lack of growth, or etching, may be false even where they agree.", "doubt": "The precursor's carbon has no sink in the model's main runs, so any that stays shuts the face, and limits the growth by assumption. A lack of deposition by the precursor alone, or a window's upper end, is therefore no sign that it's stable. In the other limit, if its carbon can also become graphite with no barrier, which may be too easy, the precursor alone still stops up to 650 °C in rev-vdW-DF2. Other residues, or fragments that don't reach bare C, can still shut the face, so that is no sign of stability either. At 300 °C in optB88-vdW; 300 to 350 °C in RPBE the cycles don't settle, but swing, and their mean is given. Such swings need the model's uniform layer, and may not be real. Whether rev-vdW-DF2 has a window rests on which adsorbates are assumed to crowd each other.", "rev-vdW-DF2": {"outcomes": {"50 to 300 °C": "no growth of Ir, with solid C favoured", "325 to 650 °C": "self-limited growth"}, "°C": [100, 150, 200, 250, 300, 350, 400], "Ir in a cycle": [0, 0, 0.0087, 0.0089, 0.064, 1.2, 1.4], "Ir from the precursor alone, with no sink for its carbon": [0, 0, 0, 0, 0, 0, 0], "Ir from the precursor alone, if its residues can form solids, and its carbon graphite, with no barrier": [0, 0.01, 0, 0, 0, 0, 0], "still_changing_in_the_last_cycle": "100 °C", "C left in broken ligands by its first dose": [9.4, 9.5, 10, 11, 10, 10, 10], "at_300_°C_where_the_cycles_give_no_growth": {"left_on_each_nm2": {"C*": 6.6}, "most_limiting_step": "NHNH* → NHN* + H*, in the dose and purge of N2H4. Its barrier on the bare face is 1.15 eV. Made ten times faster both ways, it raises the growth a few cycles later from 0.064 to 0.2, the most of 50 tried that pile up no residue. Over the last 20 of 200 more cycles the mean growth is 0.2 with that haste, and 0.064 without."}}, "r²SCAN+rVV10": {"outcomes": {"50 to 300 °C": "no growth of Ir, with solid C favoured", "325 °C": "no growth of Ir", "350 to 650 °C": "self-limited growth"}, "°C": [100, 150, 200, 250, 300, 350, 400], "Ir in a cycle": [0, 0, 0.015, 0.028, 0.043, 0.25, 1.2], "Ir from the precursor alone, with no sink for its carbon": [0, 0.0055, 0, 0, 0, 0, 0], "Ir from the precursor alone, if its residues can form solids, and its carbon graphite, with no barrier": [0, 0, 0, 0, 0, 0, 0], "still_changing_in_the_last_cycle": "275 °C", "C left in broken ligands by its first dose": [8.6, 8.9, 9.7, 9.9, 10, 10, 10], "at_325_°C_where_the_cycles_give_no_growth": {"left_on_each_nm2": {"C*": 6.7}, "most_limiting_step": "NHNH* → NHN* + H*, in the dose and purge of N2H4. Its barrier on the bare face is 1.20 eV. Made ten times faster both ways, it raises the growth a few cycles later from 0.073 to 0.3, the most of 51 tried that pile up no residue. Over the last 20 of 200 more cycles the mean growth is 0.3 with that haste, and 0.073 without."}}, "optB88-vdW": {"outcomes": {"50 to 275 °C": "no growth of Ir, with solid C favoured", "300 °C": "self-limited growth, with solid C favoured", "325 to 650 °C": "self-limited growth"}, "°C": [100, 150, 200, 250, 300, 350, 400], "Ir in a cycle": [0, 0, 0, 0.018, 0.26, 1.9, 2.1], "Ir from the precursor alone, with no sink for its carbon": [0, 0, 0, 0, 0, 0, 0], "Ir from the precursor alone, if its residues can form solids, and its carbon graphite, with no barrier": [0, 0, 0, 0, 0, 0, 0], "where_the_layer_swings_from_cycle_to_cycle_so_that_the_last_ones'_mean_is_given": "275 to 300 °C", "C left in broken ligands by its first dose": [9.5, 9.4, 11, 11, 11, 11, 11], "at_275_°C_where_the_cycles_give_no_growth": {"left_on_each_nm2": {"C*": 6.7}}}, "RPBE": {"outcomes": {"50 to 275 °C": "no growth of Ir, with solid C favoured", "300 to 325 °C": "self-limited growth, with solid C favoured", "350 to 650 °C": "self-limited growth"}, "°C": [100, 150, 200, 250, 300, 350, 400], "Ir in a cycle": [0, 0, 0, 0, 0.24, 1.2, 1.9], "Ir from the precursor alone, with no sink for its carbon": [0, 0, 0, 0, 0, 0, 0], "Ir from the precursor alone, if its residues can form solids, and its carbon graphite, with no barrier": [0, 0, 0, 0, 0, 0, 0], "where_the_layer_swings_from_cycle_to_cycle_so_that_the_last_ones'_mean_is_given": "300 to 350 °C", "C left in broken ligands by its first dose": [6.1, 8.7, 9.3, 10, 9.7, 8.9, 8.4], "at_275_°C_where_the_cycles_give_no_growth": {"left_on_each_nm2": {"C*": 6.5, "CF*": 0.091}, "most_limiting_step": "C* + N* → CN*, in the dose and purge of N2H4. Its barrier on the bare face is 1.53 eV. Made ten times faster both ways, it raises the growth a few cycles later from 0.086 to 0.73, the most of 49 tried that pile up no residue. Over the last 20 of 200 more cycles the mean growth is 0.71 with that haste, and 0.086 without."}}, "rev-vdW-DF2, if every adsorbate crowds every other": {"50 to 350 °C": "no growth of Ir, with solid C favoured", "375 to 425 °C": "self-limited growth, with solid C favoured", "450 to 650 °C": "self-limited growth"}}, "one_simulated_cycle": {"about": "Cycle 8 of rev-vdW-DF2's simulation at 375 °C, on each nm². Only the largest amounts are given.", "doses": [{"dose": "Ir(hfac)(CO)2", "gases_given_off_less_taken_up": {"CO2(g)": 2.3, "Ir(hfac)(CO)2(g)": -1.3, "HF(g)": 0.88, "CO(g)": 0.47, "H2O(g)": 0.18, "H2(g)": 0.031}, "left_after_its_purge": {"CF*": 6.9, "C*": 2.1, "CCF*": 0.077}}, {"dose": "N2H4", "gases_given_off_less_taken_up": {"N2H4(g)": -18000000, "H2(g)": 16000000, "NH3(g)": 14000000, "N2(g)": 11000000, "HF(g)": 7.0, "HCN(g)": 5.3, "CH4(g)": 0.94}, "left_after_its_purge": {"C*": 2.8}}]}, "simulated_window_up_to_400_°C": {"rev-vdW-DF2": "325 to 400 °C", "r²SCAN+rVV10": "350 to 400 °C", "optB88-vdW": "325 to 400 °C", "RPBE": "350 to 400 °C", "agreement": "All have one, and share 350 to 400 °C.", "rev-vdW-DF2, if every adsorbate crowds every other": "none", "rev-vdW-DF2, if the steps whose tops weren't found have no barrier": "325 to 400 °C", "what the precursor's own deposition leaves of each window if its carbon can also become graphite with no barrier": {"rev-vdW-DF2": "325 to 400 °C", "r²SCAN+rVV10": "350 to 400 °C", "optB88-vdW": "325 to 400 °C", "RPBE": "350 to 400 °C"}, "caveat": "Within rev-vdW-DF2's window, a long dose of the precursor by itself favours solid C. It might go on decomposing on that solid, which the model can't show, so a real window may end far lower.", "solids_within_a_cycle": "At 375 °C rev-vdW-DF2 favours solid C after Ir(hfac)(CO)2, by 0.72 eV an atom. The model keeps such atoms on top, for another dose to remove, so a real film may be less pure, or that solid.", "self-limited growth, without the window's other conditions": {"rev-vdW-DF2": "325 to 400 °C", "r²SCAN+rVV10": "350 to 400 °C", "optB88-vdW": "300 to 400 °C", "RPBE": "300 to 400 °C"}}}